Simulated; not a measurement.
{"formula": "MnScSe3", "space_group": "C2/m", "property": "electric field gradients and quadrupole couplings", "method": {"name": "r²SCAN", "program": "dft", "known_error": "In our tests on 74 crystals, none a known magnet or with a U, 83 quadrupole couplings lay typically 10% from the measured ones, but small ones can be far off, and in four salts with nearly degenerate d orbitals Fe's Mössbauer splittings were mostly 1.6 to 3 times too large."}, "notes": ["The gradients are for atoms at rest. Vzz is the tensor's principal value of largest size. A coupling is the size of eQVzz/h, for the isotope's tabulated quadrupole moment Q (Stone, IAEA, INDC(NDS)-0833, 2021). A site's number counts its element's sites in the structure's order.", "The gradients are those of the magnetic state, whose order, uneven filling of the orbitals or slight distortion can give a site a gradient or an asymmetry that the structure's symmetry forbids. Where it makes a site's atoms differ, the largest is given. An NQR line leaves out the hyperfine field of that order, which would split it.", "The remaining notes are on the crystal's structure and ground state.", "r²SCAN can choose the wrong magnetic order, or give one to a crystal that really has none."], "caution": "The crystal's structure or ground state is in some doubt; see the notes after the results.", "structure": {"cell": {"a": 6.678, "b": 11.383, "c": 6.596, "beta": 113.07}, "sites": [["Mn", "4g", 0, 0.1617, 0], ["Sc", "4h", 0, 0.3359, 0.5], ["Se", "4i", 0.2083, 0, 0.2622], ["Se", "8j", 0.2272, 0.3216, 0.2357]], "relaxed_in": "r²SCAN", "starting_structure": "a calculated one from the Alexandria database"}, "values": {"sites": {"Mn": {"Vzz_1e21_V_per_m2": -1.21, "asymmetry": 0.73, "isotope": "55Mn", "quadrupole_coupling_size_MHz": 9.66, "highest_NQR_line_MHz": 2.67}, "Sc": {"Vzz_1e21_V_per_m2": -0.62, "asymmetry": 0.24, "Vzz_axis": "at 43° to its shortest bond (to Se)", "isotope": "45Sc", "quadrupole_coupling_size_MHz": 3.32, "highest_NQR_line_MHz": 0.708}, "Se1": {"Vzz_1e21_V_per_m2": -14.3, "asymmetry": 0.1}, "Se2": {"Vzz_1e21_V_per_m2": 15.5, "asymmetry": 0.47}}}, "ground_state": {"method": "r²SCAN", "program": "dft", "energy_above_hull_meV_per_atom": 99, "magnetic_order": "antiferromagnetic"}, "notes_on_the_results": {"notes": ["The remaining notes are on the crystal's structure and ground state.", "Calculated moments can open a gap as narrow as this crystal's in one that is really a metal, as r²SCAN's do in TaSe₂, though a real gap may also be wider."]}, "run_times": {"this_property": ["r²SCAN single point with electric field gradients (10 atoms, 180 k-points, spin-polarised): 31 s on 16 vCPUs (AMD EPYC)."]}}